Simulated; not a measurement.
{"material": "amorphous Al₃₁Ge₃₁Ti₃₁Si₇ oxide", "family": "optical oxide films and glasses", "design": {"base": "Ti", "second": "Si", "second_percent": 7, "third": "Ge", "third_percent": 31, "fourth": "Al", "fourth_percent": 31}, "nominal_atomic_percent": {"Al": 10.9, "Ge": 10.9, "O": 64.85, "Si": 2.46, "Ti": 10.9}, "method": "One cell of this glass, which learned potentials quenched from the melt and DFT then relaxed. One cell's values scatter about the glass's. Springs kept the hot anions from pairing. So fast a quench leaves more disorder than a real glass has, and the composition may really crystallise or unmix. VASP then calculated the cells in r²SCAN+rVV10 at one k-point, without spin. A cell counts as relaxed if no force is over 0.15 eV/Å. A learned potential proposes how the ions follow a strain or a field, and directions in which it slides are pinned. That can leave one cell's modulus a fifth too high. The moduli are Voigt's averages, an upper bound. Neighbours are counted within 1.32 times the cation's usual distance to its three nearest anions, and their means are over the cations. The mean bond length averages each kind of bond's median. The formation energy is from the elements' crystals and molecules, whose runs had their own cutoff and k-meshes, with no correction. The electrons' responses are plain r²SCAN's. The spectrum is of independent electrons on a finer mesh, with the empty bands raised by HSE06's shift. Tauc's line is fitted where α is 30,000 to 200,000 per cm, and no gap is given where it ends well below the cells' lowest transitions. The index is at 633 nm, from ε∞ in a finite field, with that spectrum's dispersion.", "check_against_measurements": {"summary": "Against measurements on dense films and bulk glasses of oxides and oxynitrides, this method's mean error, and its root-mean-square error in a change, were: density 1% low and 5% (45 cases); Young's modulus 18% low and 21% (29 cases); index 1% high and 3% (34 cases); dielectric constant κ 3% low and 37% (76 cases); Tauc gap 13% low and 23% (31 cases, and 1 with no value). Over amorphous materials of all sorts, they were 1% high and 2% for 50 bond lengths, and 1% high and 13% for 53 coordination numbers. No formation energy or thermal conductivity was compared.", "properties": {"density": {"bar": "met", "least_change_taken_as_resolved": "12%"}, "Young's modulus": {"bar": "missed, with an error in a change of 21% (23% among films), against a bar of 11% and 64% for predicting no change", "least_change_taken_as_resolved": "26%"}, "refractive index": {"bar": "missed, with an error in a change of 4.1% among films, against a bar of 3.5% and 19% for predicting no change", "least_change_taken_as_resolved": "7%"}, "dielectric constant κ": {"bar": "missed, with an error in a change of 37% (45% among films), against a bar of 15% and 90% for predicting no change", "least_change_taken_as_resolved": "57%"}, "Tauc gap": {"bar": "missed, with an error in a change of 23%, against a bar of 9% and 39% for predicting no change", "least_change_taken_as_resolved": "26%"}, "mean bond length": {"bar": "missed, with an error in a change of 2.7% among films, against a bar of 2% and 22% for predicting no change", "least_change_taken_as_resolved": "4%"}, "mean coordination number": {"bar": "missed, with an error in a change of 13% (15% among films), against a bar of 10% and 69% for predicting no change", "least_change_taken_as_resolved": "17%"}}}, "atoms_in_the_cell": {"Al": 12, "Ge": 11, "O": 66, "Si": 2, "Ti": 11}, "density_g_per_cm3": 3.765, "youngs_modulus_gpa": 97.926, "mean_coordination": 4.583, "mean_bond_length_angstrom": 1.831, "formation_energy_ev_per_atom": -2.721, "bulk_modulus_gpa": 80.087, "shear_modulus_gpa": 37.774, "failures": [], "structure_from_the_learned_potential": {"cubic_cell_side_angstrom": 10.685, "positions_angstrom": {"Al": [[3.348, 10.315, 3.027], [4.36, 4.208, 0.805], [8.376, 7.648, 2.972], [2.223, 9.289, 8.192], [1.722, 9.245, 0.626], [0.843, 6.343, 8.673], [7.715, 9.363, 8.568], [10.246, 8.104, 7.03], [5.176, 5.218, 8.547], [1.965, 2.309, 10.011], [4.202, 5.44, 5.653], [6.726, 3.277, 10.255]], "Ge": [[0.965, 0.777, 5.898], [5.601, 5.165, 3.2], [4.235, 1.629, 8.712], [1.446, 5.018, 0.764], [5.851, 1.273, 1.777], [6.777, 9.273, 0.775], [5.17, 7.943, 7.574], [9.546, 7.695, 10.664], [5.549, 8.131, 4.448], [8.402, 1.886, 3.233], [9.746, 5.47, 5.182]], "O": [[6.952, 8.44, 2.253], [6.671, 2.097, 3.088], [2.819, 8.155, 1.584], [1.266, 5.036, 7.582], [8.167, 3.529, 0.717], [4.978, 7.146, 5.966], [3.302, 0.671, 4.45], [3.215, 3.897, 5.236], [8.041, 8.691, 10.28], [0.372, 3.077, 9.311], [8.127, 2.908, 9.148], [9.554, 9.218, 8.267], [4.33, 1.091, 7.047], [3.328, 1.05, 10.065], [2.635, 3.701, 0.388], [8.722, 4.212, 5.795], [7.1, 0.305, 0.998], [5.757, 9.785, 5.274], [5.021, 6.841, 3.31], [5.777, 4.769, 4.937], [2.659, 8.802, 9.865], [9.474, 9.039, 3.073], [7.015, 5.227, 2.256], [2.067, 10.192, 6.456], [3.794, 8.838, 4.023], [5.537, 4.58, 10.108], [10.253, 0.713, 6.946], [7.368, 8.033, 4.607], [9.56, 1.274, 2.076], [1.125, 10.554, 8.891], [3.942, 9.175, 7.474], [6.644, 5.036, 7.634], [1.517, 2.726, 2.997], [9.899, 6.704, 9.287], [1.833, 5.652, 2.386], [8.989, 6.769, 1.366], [4.589, 6.877, 8.852], [2.915, 6.169, 4.626], [0.469, 0.193, 4.242], [9.02, 3.524, 3.323], [5.445, 2.633, 0.76], [0.757, 1.626, 0.482], [1.888, 10.481, 1.98], [9.824, 6.551, 6.503], [5.798, 2.354, 8.9], [8.354, 0.655, 4.494], [4.687, 0.088, 2.096], [5.303, 8.699, 0.072], [4.296, 4.179, 2.624], [1.729, 6.192, 10.201], [1.182, 7.879, 7.743], [0.594, 4.738, 4.745], [9.141, 6.139, 3.678], [6.853, 8.115, 7.734], [4.0, 4.847, 7.299], [10.508, 4.344, 0.92], [0.066, 8.827, 0.454], [4.134, 6.003, 0.782], [9.3, 0.854, 9.371], [9.829, 9.086, 5.591], [7.83, 10.463, 6.994], [2.902, 2.855, 8.505], [6.962, 2.258, 6.593], [6.664, 0.006, 9.064], [1.159, 8.26, 3.946], [1.391, 2.403, 6.106]], "Si": [[10.599, 9.282, 4.148], [10.303, 0.034, 8.419]], "Ti": [[8.807, 4.769, 1.974], [7.427, 1.416, 8.189], [2.058, 4.301, 3.859], [9.737, 2.602, 10.317], [7.814, 9.883, 5.346], [2.608, 7.358, 3.313], [0.717, 1.304, 2.262], [7.033, 4.006, 6.26], [2.305, 3.769, 6.98], [3.916, 7.547, 0.009], [3.973, 10.505, 5.857]]}}, "structure_relaxed_by_dft": {"cubic_cell_side_angstrom": 10.679, "positions_angstrom": {"Al": [[3.337, 10.309, 3.033], [4.351, 4.205, 0.805], [8.364, 7.638, 2.972], [2.222, 9.285, 8.181], [1.729, 9.24, 0.62], [0.843, 6.338, 8.665], [7.714, 9.358, 8.554], [10.234, 8.089, 7.032], [5.188, 5.22, 8.548], [1.96, 2.304, 10.001], [4.202, 5.434, 5.66], [6.73, 3.281, 10.262]], "Ge": [[0.965, 0.781, 5.89], [5.582, 5.154, 3.191], [4.248, 1.606, 8.736], [1.442, 5.017, 0.766], [5.835, 1.286, 1.792], [6.774, 9.286, 0.775], [5.165, 7.937, 7.571], [9.539, 7.695, 10.649], [5.532, 8.125, 4.442], [8.394, 1.885, 3.248], [9.745, 5.447, 5.17]], "O": [[6.943, 8.442, 2.252], [6.658, 2.108, 3.111], [2.827, 8.154, 1.577], [1.289, 5.043, 7.577], [8.165, 3.501, 0.723], [4.972, 7.138, 5.964], [3.295, 0.673, 4.457], [3.225, 3.895, 5.24], [8.04, 8.703, 10.27], [0.386, 3.093, 9.274], [8.128, 2.931, 9.127], [9.55, 9.217, 8.264], [4.355, 1.091, 7.06], [3.324, 1.035, 10.086], [2.628, 3.699, 0.378], [8.728, 4.184, 5.798], [7.095, 0.331, 1.004], [5.752, 9.777, 5.286], [5.002, 6.833, 3.298], [5.773, 4.772, 4.932], [2.659, 8.79, 9.853], [9.457, 9.028, 3.085], [6.997, 5.211, 2.24], [2.072, 10.19, 6.455], [3.788, 8.832, 4.015], [5.537, 4.579, 10.105], [10.25, 0.728, 6.945], [7.356, 8.011, 4.604], [9.555, 1.236, 2.11], [1.131, 10.556, 8.884], [3.938, 9.17, 7.471], [6.652, 5.057, 7.624], [1.521, 2.72, 2.976], [9.884, 6.705, 9.261], [1.827, 5.651, 2.389], [8.971, 6.765, 1.357], [4.584, 6.872, 8.852], [2.92, 6.166, 4.632], [0.479, 0.188, 4.236], [9.024, 3.526, 3.315], [5.437, 2.651, 0.78], [0.726, 1.641, 0.461], [1.894, 10.482, 1.962], [9.829, 6.537, 6.486], [5.808, 2.35, 8.921], [8.336, 0.656, 4.513], [4.684, 0.086, 2.107], [5.302, 8.713, 0.055], [4.257, 4.173, 2.629], [1.714, 6.199, 10.201], [1.178, 7.876, 7.738], [0.601, 4.718, 4.725], [9.129, 6.122, 3.665], [6.851, 8.105, 7.73], [4.014, 4.831, 7.306], [10.491, 4.343, 0.909], [0.071, 8.823, 0.452], [4.125, 5.995, 0.781], [9.291, 0.865, 9.367], [9.84, 9.079, 5.601], [7.828, 10.452, 6.989], [2.909, 2.827, 8.5], [6.948, 2.263, 6.6], [6.66, 0.009, 9.058], [1.168, 8.26, 3.928], [1.39, 2.413, 6.087]], "Si": [[10.596, 9.273, 4.15], [10.297, 0.04, 8.417]], "Ti": [[8.796, 4.771, 1.968], [7.423, 1.422, 8.18], [2.074, 4.28, 3.852], [9.735, 2.629, 10.28], [7.805, 9.863, 5.342], [2.606, 7.329, 3.301], [0.71, 1.301, 2.242], [7.03, 4.015, 6.256], [2.314, 3.76, 6.981], [3.921, 7.551, 0.016], [3.975, 10.511, 5.867]]}}, "run_times": ["melt and quench on the learned potential PET-MAD-S 1.6 (with VASP's single points, to correct its pressure), 6 runs (97 to 102 atoms): 6,772 to 9,875 s each on 4 vCPUs (AMD EPYC).", "r²SCAN+rVV10 relaxation in VASP, 6 runs (97 to 102 atoms): 648 to 1,416 s each on 16 vCPUs (AMD EPYC).", "r²SCAN response to a field in VASP, 4 runs (97 to 102 atoms): 1,220 to 1,707 s each on 16 vCPUs (AMD EPYC, Intel Xeon).", "r²SCAN response to a field in VASP (again, by damped steps, as the Born charges had missed their sum rule) (97 atoms): 2,744 s on 16 vCPUs (AMD EPYC).", "r²SCAN+rVV10 force constants in VASP, 4 runs (97 to 102 atoms): 844 to 1,589 s each on 16 vCPUs (AMD EPYC, Intel Xeon).", "r²SCAN+rVV10 elastic constants in VASP, 6 runs (97 to 102 atoms): 1,423 to 2,000 s each on 16 vCPUs (AMD EPYC, Intel Xeon).", "HSE06 levels in VASP, 4 runs (97 to 102 atoms): 228 to 266 s each on 16 vCPUs (AMD EPYC, Intel Xeon).", "r²SCAN optical spectrum in VASP, 4 runs (97 to 102 atoms): 662 to 1,102 s each on 16 vCPUs (AMD EPYC)."]}